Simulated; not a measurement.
{"formula": "In4Se3", "space_group": "Pnnm", "property": "point defect", "of": {"defect": "Br on Se's site", "site": ["Se", "4g", 0.3432, 0.4241, 0]}, "method": {"name": "HSE06 supercell at one k-point, with the atoms held where r²SCAN+rVV10 left them after a search in PBEsol, and corrected for its size", "program": "VASP 6.6.1, with our DFT code for the band gap and the permittivities, and pydefect 0.10.1 for the correction", "known_error": "Twenty donors' levels were 0.13 eV from measured ones on average, but the eight deeper than 0.1 eV were 0.3 off and the worst 1.2."}, "notes": ["Only the nearest neighbours are listed, so longer bonds may be left out.", "A shallow level's depth isn't the hybrid's own, since the model takes its mass and permittivity from the study in r²SCAN."], "caution": "Some of these results are doubtful; see the notes after them.", "structure": {"cell": {"a": 12.369, "b": 15.302, "c": 4.099}, "sites": [["In", "4g", 0.0251, 0.1865, 0], ["In", "4g", 0.1048, 0.4253, 0], ["In", "4g", 0.1434, 0.0327, 0], ["In", "4g", 0.1607, 0.7099, 0], ["Se", "4g", 0.3432, 0.4241, 0], ["Se", "4g", 0.3484, 0.0957, 0], ["Se", "4g", 0.3609, 0.7704, 0]], "relaxed_in": "r²SCAN+rVV10", "starting_structure": "a calculated one from the Materials Project"}, "values": {"host_band_gap_eV": 0.6, "stable_charges": [1, 0], "transition_levels": [{"charges": "+1/0", "above_valence_band_eV": 0.6, "below_conduction_band_eV": 0.0, "kind": "shallow donor"}]}, "ground_state": {"method": "r²SCAN+rVV10", "program": "our DFT code", "energy_above_hull_meV_per_atom": 9, "magnetic_order": "none"}, "notes_on_the_results": {"notes": ["Charges from +1 to −1 were calculated, in a supercell of 84 atoms whose images lie 12.3 Å apart. There, at one mean-value k-point, away from Γ, VASP relaxed 13 defect structures with PBEsol, and then, with r²SCAN+rVV10, the best at each charge that the defect held. A relaxation stops, often at its first step in the second functional, once it is predicted to gain under 4 meV more in the first or 8 meV in the second, and that gain is counted. One that runs out of steps may have up to 50 meV left. The size correction (after Kumagai and Oba) uses a static permittivity of 22 to 31 by axis, from our DFT code's perturbation theory with r²SCAN. That functional gives this crystal a direct gap of only 0.44 eV, so the permittivity is a rough one, from a coarse k-mesh that avoids the points of high symmetry. Of three sites it is on the one that is lowest at a charge of +1, by 0.02 and 0.19 eV in PBEsol. Its other charges were started only there, and on another site its levels may differ.", "VASP then ran HSE06 on two of the defect's structures and on the perfect cell, with the atoms held. Those are the states that were stable in r²SCAN or might become so, and the hybrid hasn't tested any other charge. The valence-band top is the perfect cell's highest level, moved by r²SCAN's step from its k-point to the true top, and the gap of 0.6 eV is HSE06's by our DFT code.", "As the Fermi level rises through the gap, the defect's charge goes from +1 to 0. (+1/0) is shallow: no deeper state of its electron was found, and a hydrogen-like model with a calculated band mass of 0.18 free-electron masses binds it by under 0.01 eV. No negative state was found to be stable in the gap.", "Counting from the valence-band top, the study from r²SCAN+rVV10's energies, in the same gap, has (+1/0) shallow, under 0.01 eV from the conduction-band bottom by a hydrogen-like model.", "At a charge of +1, it has 3 In at 2.79 to 3.32 Å, where Se had 3 In at 2.64 to 2.95 Å.", "In HSE06 some of the charge is in a band at a charge of 0, so that state is left out.", "At a charge of −1 the extra electrons spread widely from each of the search's usual starting structures that settled in PBEsol, whose conduction band lies too low. So four distorted starting structures were relaxed again at a k-point where that band lies 0.48 eV higher. The lowest structure that kept those electrons localised was relaxed in r²SCAN+rVV10 at the usual k-point, and kept them there too.", "These further numbers aren't settled. A state at a charge of 0 isn't counted, since some of the charge is in a band. If it is counted, then by HSE06's own states, at +1 and 0, (+1/0) lies 0.58 eV inside the conduction band. The energy of so spread an electron depends on the cell. At its one k-point, the perfect crystal's lowest empty level lies 0.71 eV above the conduction-band bottom, and the electron gains up to 0.06 eV by exchange with itself.", "The remaining notes are on the crystal's structure and ground state.", "In r²SCAN+rVV10, a gap as narrow as this crystal's is often half the real one, or less."]}, "run_times": {"this_property": ["Our DFT code, r²SCAN single point (28 atoms, 12 k-points): 23 s on 4 vCPUs (AMD EPYC).", "Our DFT code, r²SCAN single point (28 atoms, 60 k-points): 19 s on 16 vCPUs (AMD EPYC).", "Our DFT code, r²SCAN single point with band energies, 4 runs (28 atoms, 32 k-points): from 16 s (bands at 7 k-points) to 42 s (bands at 70 k-points) on 16 vCPUs (AMD EPYC), summing to 95 s.", "Our DFT code, r²SCAN single point with band energies (28 atoms, 24 k-points, bands at 4 k-points): 49 s on 4 vCPUs (Intel Xeon Platinum 8488C).", "Our DFT code, HSE06 single point with band energies (28 atoms, 12 k-points, bands at 3 k-points): 3.5 min on 32 vCPUs (Intel Xeon).", "Our DFT code, r²SCAN DFPT permittivity and Born charges with their ground state (28 atoms, 12 k-points): 12 min on 16 vCPUs (AMD EPYC).", "Our DFT code, r²SCAN DFPT Γ-point phonons with their ground state (28 atoms, 12 k-points): 4.1 min on one H100 GPU.", "pydefect, finite-size charge corrections, 14 runs: 2 to 3 s each on 4 vCPUs, summing to 31 s.", "Its runs, timed or not, include those on the perfect crystal, and the semilocal search for the defect's structures."]}}